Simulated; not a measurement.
{"formula": "Cu3AuS2", "space_group": "P1", "property": "Seebeck coefficient against doping and temperature", "of": {"carriers": "holes"}, "method": {"name": "Boltzmann equation at a constant relaxation time, on HSE06's bands with spin–orbit coupling, as our own script fitted them to its levels and r²SCAN's", "program": "The DFT code and BoltzTraP2 26.3.1", "known_error": "In our tests on 16 doped crystals with gaps under 1 eV in r²SCAN, it missed 66 measured coefficients by 20 μV/K in the median, and nine in ten by under 70."}, "notes": ["BoltzTraP2 interpolated the bands from 717 k-points that symmetry leaves distinct, and misses further points near the edges by about 1 meV.", "Each mass is that of one parabolic band with as many holes and the same conductivity or Seebeck coefficient.", "The values without an axis are for grains of all orientations side by side. In so low a symmetry the axes are the conductivity's principal ones, which are found anew at each doping and temperature.", "While one sign of carrier conducts, the coefficient depends on how the relaxation time changes with energy, and not on its length. The second set of values has scattering in proportion to the density of states, which in doped crystals missed measurements by more, nearly always falling short, and sometimes had the wrong sign.", "Doping only moves the Fermi level in the static crystal's bands, which is crude at 10²¹ per cm³. Phonon drag and polarons are left out, and whether the crystal can be so doped or so heated isn't calculated.", "The remaining notes are on the crystal's structure and ground state.", "r²SCAN puts Cu's and Ag's filled d levels too high, so such a compound's gap is typically 0.6 to 1.1 eV too narrow, and can close."], "caution": "Some of these results are doubtful; see the notes after them.", "structure": {"cell": {"a": 4.015, "b": 4.547, "c": 5.902, "alpha": 86.36, "beta": 88.67, "gamma": 77.95}, "sites": [["Cu", "1a", 0, 0, 0], ["Cu", "1a", 0.2867, 0.4772, 0.5858], ["Cu", "1a", 0.5649, 0.4271, 0.1937], ["Au", "1a", 0.7389, 0.9255, 0.5813], ["S", "1a", 0.4462, 0.1893, 0.8871], ["S", "1a", 0.992, 0.6392, 0.2781]], "relaxed_in": "r²SCAN", "starting_structure": "a calculated one from the Alexandria database"}, "values": {"net_doping_per_cm3": [1e+18, 1e+19, 1e+20, 1e+21], "seebeck_coefficient_microvolt_per_K": {"300 K": [428, 234, 79, 29], "600 K": [518, 322, 145, 63], "900 K": [574, 385, 202, 98]}, "seebeck_coefficient_with_scattering_by_density_of_states_microvolt_per_K": {"300 K": [380, 190, 43, -32], "600 K": [462, 266, 90, -29], "900 K": [507, 316, 129, -12]}, "seebeck_coefficient_by_axis_microvolt_per_K": {"best conducting": {"300 K": [425, 232, 77, 28], "600 K": [514, 318, 141, 58], "900 K": [571, 378, 195, 91]}, "second": {"300 K": [428, 234, 81, 33], "600 K": [522, 326, 151, 76], "900 K": [587, 398, 217, 114]}, "third": {"300 K": [439, 245, 87, 28], "600 K": [530, 334, 154, 60], "900 K": [572, 395, 209, 95]}}, "conductivity_over_relaxation_time_1e18_per_ohm_m_s": {"300 K": [0.056, 0.55, 4.9, 29], "600 K": [0.05, 0.5, 4.6, 27], "900 K": [0.044, 0.44, 4.0, 26]}, "conductivity_over_relaxation_time_by_axis_1e18_per_ohm_m_s": {"best conducting": {"300 K": [0.11, 1.1, 9.3, 50], "600 K": [0.096, 0.95, 8.5, 47], "900 K": [0.082, 0.81, 7.4, 44]}, "second": {"300 K": [0.035, 0.35, 3.1, 21], "600 K": [0.032, 0.32, 3.0, 21], "900 K": [0.029, 0.29, 2.7, 20]}, "third": {"300 K": [0.023, 0.23, 2.3, 15], "600 K": [0.023, 0.23, 2.2, 14], "900 K": [0.021, 0.21, 2.0, 13]}}, "undoped_seebeck_coefficient_microvolt_per_K": {"600 K": -154, "900 K": -167}, "undoped_seebeck_coefficient_with_scattering_by_density_of_states_microvolt_per_K": {"600 K": -115, "900 K": -117}, "undoped_seebeck_coefficient_by_axis_microvolt_per_K": {"best conducting": {"600 K": 124, "900 K": -20}, "second": {"600 K": -656, "900 K": -449}, "third": {"600 K": 126, "900 K": -3}}, "undoped_conductivity_over_relaxation_time_1e18_per_ohm_m_s": {"600 K": 8.6e-05, "900 K": 0.006}, "undoped_conductivity_over_relaxation_time_by_axis_1e18_per_ohm_m_s": {"best conducting": {"600 K": 0.00013, "900 K": 0.0087}, "second": {"600 K": 9.2e-05, "900 K": 0.0063}, "third": {"600 K": 4e-05, "900 K": 0.003}}, "undoped_carriers_of_each_sign_per_cm3": {"600 K": 750000000000000.0, "900 K": 5.5e+16}, "fermi_level_below_the_valence_band_top_eV": {"300 K": [-0.06, 0.0, 0.12, 0.42], "600 K": [-0.19, -0.06, 0.09, 0.4], "900 K": [-0.33, -0.15, 0.05, 0.36]}, "conductivity_mass_in_electron_masses": {"300 K": [0.51, 0.51, 0.57, 0.98], "600 K": [0.56, 0.57, 0.62, 1.0], "900 K": [0.64, 0.65, 0.7, 1.1]}, "seebeck_mass_in_electron_masses": {"300 K": [0.6, 0.6, 0.59, 0.97], "600 K": [0.61, 0.61, 0.63, 1.1], "900 K": [0.66, 0.67, 0.7, 1.2]}, "highest_power_factor_over_relaxation_time_1e10_W_per_m_K2_s": {"300 K": 3.7, "600 K": 11, "900 K": 25}, "doping_at_that_power_factor_per_cm3": {"300 K": 3e+19, "600 K": 1e+21, "900 K": 1e+21}, "seebeck_coefficient_at_that_power_factor_microvolt_per_K": {"300 K": 146, "600 K": 63, "900 K": 98}, "with_a_coefficient_of_at_least_100_microvolt_per_K": {"highest_power_factor_over_relaxation_time_1e10_W_per_m_K2_s": {"600 K": 9.7, "900 K": 24}, "doping_at_that_power_factor_per_cm3": {"600 K": 1e+20, "900 K": 9e+20}, "seebeck_coefficient_at_that_power_factor_microvolt_per_K": {"600 K": 133, "900 K": 100}}, "gap_of_these_bands_eV": 1.12}, "ground_state": {"method": "r²SCAN", "program": "dft", "energy_above_hull_meV_per_atom": 48, "magnetic_order": "none"}, "notes_on_the_results": {"notes": ["The bands are r²SCAN's, corrected by a fit to HSE06's own levels at 64 k-points. Near the edges the fit misses a point that is left out of it by about 6 meV, on average.", "The bands have a gap of 1.12 eV, against a gap of 0.50 eV in r²SCAN with spin–orbit coupling.", "Within 0.3 eV of their top, the valence bands have maxima at the zone-boundary point k = (0, 0, 0.5) (one valley). Here k is in the reciprocal axes of the conventional cell. Valleys with a barrier of under 15 meV between them count as one.", "The undoped values hang on the gap, and the coefficient above all on the assumption that electrons and holes have the same relaxation time. At 600 and 900 K they hold only for a perfect crystal, since a real one's defects can outnumber so few carriers. At 600 K the coefficient can be tens of μV/K off, since the sums count no state over 18 kT from the Fermi level. At 300 K the gap is too wide for the sums to give them.", "The highest power factor is sought among the dopings of 10¹⁷ to 10²¹ per cm³ that give the coefficient the carriers' own sign, and leave the Fermi level within 0.5 eV of the gap. At 600 and 900 K it is still rising at one of those limits. At 600 and 900 K its coefficient is under 100 μV/K in size, so the carriers' own conduction of heat would leave a poor thermoelectric."]}, "run_times": {"this_property": ["r²SCAN+SOC single point with band energies, 9 runs (6 atoms, 168 k-points): from 18 s (bands at 22 k-points) to 55 s (bands at 9 k-points) on 16 vCPUs (Intel Xeon), summing to 5.6 min.", "Gaussian-process model of a hybrid's correction to the bands, 3 runs: 3 s each on 4 vCPUs (AMD EPYC), summing to 9 s.", "HSE06+SOC single point with band energies, 2 runs (6 atoms, 40 k-points, light settings): 67 s (bands at 19 k-points) and 99 s (bands at 23 k-points) on 16 vCPUs (Intel Xeon).", "BoltzTraP2, band interpolation and Boltzmann transport (6 atoms, 10 bands, 717 irreducible k-points): 18 s on 4 vCPUs (AMD EPYC).", "BoltzTraP2, band interpolation and search for valleys (6 atoms, 10 bands, 717 irreducible k-points): 14 s on 4 vCPUs (AMD EPYC).", "Together these used 2.3 vCPU-hours."]}}